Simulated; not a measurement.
{"formula": "Sr5Sn2P6", "space_group": "Pbam", "property": "relaxed structure and formation energy", "method": {"name": "r²SCAN+rVV10", "program": "dft", "known_error": "On compounds with a large volume per atom in our tests, it missed measured formation enthalpies by 0.06 eV per atom and volumes by 1.7% on average. Its competing phases and elements may have used one too. Put on one zero, their energies agreed within 0.13 meV per atom in nine of ten, but about one magnetic run in fifty ended in another state."}, "notes": ["A learned potential took the relaxation's first steps, and DFT finished it. No distortion of lower symmetry was looked for, except any that an order of spins or orbitals brings, so the crystal may be unstable against one.", "The values with spin–orbit coupling rest on a further run, with no atom moved. All the others leave it out.", "The hull is built from a list of measured and predicted phases of these elements, in the same method. Most of those were relaxed by a learned potential and then loosely by DFT, which in a few left the potential's cell as it was.", "A label such as Sr1 counts that element's sites, in the structure's order.", "Our list of phases has no other structure of this formula, so none was compared."], "caution": "Some of these results are doubtful; see the notes after them.", "structure": {"cell": {"a": 12.171, "b": 13.851, "c": 4.128}, "sites": [["Sr", "2a", 0, 0, 0], ["Sr", "4g", 0.119, 0.2399, 0], ["Sr", "4g", 0.1266, 0.5698, 0], ["Sn", "4h", 0.2158, 0.8963, 0.5], ["P", "4g", 0.1349, 0.8069, 0], ["P", "4h", 0.0789, 0.3953, 0.5], ["P", "4h", 0.1711, 0.0748, 0.5]], "relaxed_in": "r²SCAN+rVV10", "before_relaxation": {"source": "a calculated one from the Materials Project", "space_group": "Pbam", "cell": {"a": 12.307, "b": 13.917, "c": 4.168}, "sites": [["Sr", "2a", 0, 0, 0], ["Sr", "4g", 0.1189, 0.2422, 0], ["Sr", "4g", 0.129, 0.5695, 0], ["Sn", "4h", 0.2147, 0.8965, 0.5], ["P", "4g", 0.1345, 0.8064, 0], ["P", "4h", 0.0798, 0.3982, 0.5], ["P", "4h", 0.1699, 0.0759, 0.5]]}}, "values": {"formation_energy_eV_per_atom": -1.052, "energy_above_hull_meV_per_atom": 0, "cohesive_energy_eV_per_atom": 3.97, "band_gap_eV": 0.65, "gap_is_direct": false, "least_direct_gap_eV": 0.68, "density_g_per_cm3": 4.11, "volume_Å3_per_atom": 26.76, "magnetic_order": "none", "formation_energy_with_spin_orbit_eV_per_atom": -1.05, "band_gap_with_spin_orbit_eV": 0.65, "least_direct_gap_with_spin_orbit_eV": 0.68, "dimensions_of_bonding": 3, "is_polar": false, "nearest_neighbours_Å": {"Sn–P": 2.5, "Sr–P": 3.02}, "neighbours": {"Sr1 and Sr2": "6 P at 3.02 to 3.16 Å [SrP₆ octahedron, angles 82 to 97°]", "Sr3": "7 P at 3.21 to 3.29 Å", "Sn": "4 P (1 at 2.50, 1 at 2.53 and 2 at 2.60 Å) [SnP₄ tetrahedron, angles 103 to 113°]", "P1": "2 Sn at 2.60 Å (105° apart) and 4 Sr (2 at 3.14, 1 at 3.16 and 1 at 3.29 Å)", "P2 and P3": "1 Sn at 2.50 to 2.53 Å and 6 Sr at 3.02 to 3.28 Å"}, "shortest_distances_of_other_pairs_Å": {"Sr–Sn": 3.6, "Sr–Sr": 3.63}, "lowest_mixture_of_other_formulas": [{"formula": "Sr3Sn2P4", "space_group": "Cmce", "share_of_atoms": 0.692, "formation_energy_eV_per_atom": -0.952, "structure_is_from": "the Materials Project"}, {"formula": "SrP", "space_group": "P-62m", "share_of_atoms": 0.308, "formation_energy_eV_per_atom": -1.258, "structure_is_from": "the Materials Project"}], "energy_above_that_mixture_meV_per_atom": -5}, "notes_on_the_results": {"notes": ["With a gap as narrow as this crystal's, r²SCAN+rVV10 can put the wrong valley lowest, as it does in Ge.", "Through its 6 P, Sr1 shares faces with 2 Sr, edges with 4 Sr and 4 Sn, and corners with 12 Sr (Sr–P–Sr 123 to 159°). Through its 6 P, Sr2 shares faces with 3 Sr, edges with 3 Sr and 2 Sn, and corners with 11 Sr (Sr–P–Sr 123 to 160°) and 4 Sn. Through its 7 P, Sr3 shares faces with 5 Sr, edges with 4 Sr and 2 Sn, and corners with 9 Sr and 4 Sn. Through its 4 P, Sn shares edges with 6 Sr, and corners with 8 Sr and 2 Sn (Sn–P–Sn 105°).", "The formation energy is relative to fcc Sr (ferromagnetic in r²SCAN+rVV10, unlike the real metal; the moments lower that metal by about 8 meV per Sr atom), grey Sn and black P (measured enthalpies usually start from red P or else from white P, which lies higher).", "The relaxed crystal is itself among the listed phases, one from the Materials Project, and the Materials Project or the COD lists a sample in its space group.", "No moments survive from a start with parallel spins.", "The band gap is indirect, from the zone-boundary point k = (0, 0.5, 0) to Γ. At their nearest, the two edges' k-points lie 0.23 Å⁻¹ apart. The least direct gap lies at Γ. Here k is in the reciprocal axes of the conventional cell.", "At its size, the gap in r²SCAN+rVV10 is typically 20 to 40% too narrow, by our tests, and can be under half the real one."]}, "run_times": {"relaxation_and_ground_state": ["The learned potential PET-MAD, first guess at the structure, which DFT may not use (26 atoms): 15 s on 4 vCPUs (AMD EPYC).", "r²SCAN+rVV10 single point, 2 runs (26 atoms): 15 s (20 k-points) and 31 s (12 k-points, spin-polarised) on 4 vCPUs (AMD EPYC).", "r²SCAN+rVV10 single point (26 atoms, 81 k-points): 12 s on 16 vCPUs (AMD EPYC).", "r²SCAN+rVV10 relaxation (26 atoms, 32 k-points, 5 steps): 18 s on 16 vCPUs (AMD EPYC).", "r²SCAN+rVV10 single point with band energies, 3 runs (26 atoms, 40 k-points): from 9 s (bands at 10 k-points) to 21 s (bands at 71 k-points) on 16 vCPUs (AMD EPYC), summing to 40 s.", "r²SCAN+rVV10+SOC single point with band energies (26 atoms, 20 k-points, bands at 14 k-points): 25 s on 16 vCPUs (AMD EPYC).", "Together these used 29 vCPU-minutes."]}}